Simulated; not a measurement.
{"material": "amorphous SiO₂/largely crystalline HfO₂ with an oxide layer of 50% Ag and 50% Tl", "family": "dipole layers between amorphous silica and largely crystalline hafnia", "design": {"dopant": "Ag", "codopant": "Tl", "share": 50}, "added_cations_1e14_per_cm2": {"Ag": 3.63, "Tl": 3.63}, "method": "Learned potentials made this structure. NEP89 quenched the two films, and PET-MAD relaxed them, and then, with every mass set to 25 u, melted the middle of the stack at 5000 K, held it at 3200 K for 4.5 ps, cooled it to 1400 K in 9 ps and then to 100 K, and relaxed it. r²SCAN at 500 eV (PAW, Γ point, dipole correction) then relaxed it for up to 12 steps, towards 0.12 eV/Å. Atoms tagged 0 stayed where the potentials put them, and those tagged 2 moved as one body. The undoped stacks' and crystalline oxides' values were calculated beforehand in the DFT code, with the same PAW files. A threshold shift is the vacuum step of a blank, which is the same stack with a layer of HfO₂, less this stack's.", "check_against_measurements": "This method missed its check: for six elements, differences between mean shifts were 0.32 V off, where 0.25 was allowed and predicting no change gives 0.44. That supports a large change's direction, and not its size. The other quantities are unchecked. No measured shift was compared for Ag. No measured shift was compared for Tl.", "limits": "There is no silicon channel, gate metal or fixed charge, and the layer was put at the interface by hand. The potentials have no explicit long-range electrostatics. PET-MAD's energies favour large dipoles more than r²SCAN's do, so it probably exaggerates differences between layers. The slab's free faces can set its gap. The melt's height is fixed by an assumed volume for each oxide, which the added thickness mostly repeats.", "note": "This is one small glass. Its step scatters from glass to glass by 0.6 to 1.2 V, depending on the layer, so only the mean of many is a prediction. A state's shares are as the DFT code divides it among the atoms, and another division would give other shares.", "zero_of_the_shifts": "The blank only adds HfO₂ to HfO₂, which should shift nothing, yet its vacuum step lies 0.26 ± 0.05 V from that of the stack with no layer, for an unknown cause. So the zero of these shifts is unsure by about that much, and those from the blank were mostly more negative than the measured ones.", "threshold_shift_of_all_cells_V": {"mean": -0.949, "standard_error": 0.081, "cells": 123, "mean_from_the_stack_with_no_layer": -0.672}, "r2SCAN": {"vacuum_step_hafnia_less_silica_eV": -0.715, "slab_gap_eV": 2.762, "highest_filled_state_shares": {"Si": 0.0, "O": 0.39, "Hf": 0.04, "Ag": 0.56, "Tl": 0.0}, "lowest_empty_state_shares": {"Si": 0.04, "O": 0.42, "Hf": 0.04, "Ag": 0.43, "Tl": 0.06}, "threshold_shift_V": -1.202, "largest_force_left_eV_per_angstrom": 0.087, "dopants": {"Ag": {"effective_coordination_number": 3.18, "oxygen_bond_angstrom": 2.357, "share_of_its_oxygens_on_Si": 0.5, "share_of_its_oxygens_on_Hf": 0.5}, "Tl": {"effective_coordination_number": 3.15, "oxygen_bond_angstrom": 2.602, "share_of_its_oxygens_on_Si": 0.47, "share_of_its_oxygens_on_Hf": 0.6}}, "Si_O_Si_bridges": 46, "oxygens_on_one_Si": 4, "O_O_bonds": 0}, "structure_from_the_learned_potentials": {"cell_angstrom": [10.5, 10.5, 29.0], "elements": "Si Si O O Si O Si O O O O O Si O O O Si O O O O Si O O Si O O O O O Si O O O O O O Si O O Si O O O Si O O O O O O Si O Si O O O Si O Si Si O Si Si Si Si Si O Si O Si O O O O Hf O Hf O O Hf O O Hf Hf Hf O Hf Hf O Hf O O O O O O O O Hf Hf O O O Hf Hf O Hf O O O O O Hf O O Hf Hf O O O Hf O O O O O Hf O O O Hf Hf O O O O Hf Hf Hf O O O O Ag Tl O Tl Ag Tl O Ag Tl O O Ag", "tags": "111011001010100101001111001110011000111011100111001000000111101000000110222122221111121121111222212122212212221121122211112111211122212211212121111111111111", "positions_angstrom": [[10.402, 7.657, 11.469], [10.188, 4.696, 11.313], [9.541, 7.568, 10.092], [8.092, 8.083, 7.847], [0.208, 2.816, 9.125], [9.534, 8.023, 12.724], [3.524, 4.917, 7.872], [3.116, 3.634, 6.928], [3.089, 0.222, 10.813], [4.098, 6.416, 5.38], [4.313, 3.763, 11.902], [0.769, 2.7, 5.951], [2.041, 9.872, 11.735], [2.774, 8.664, 6.35], [2.64, 6.227, 7.513], [7.587, 1.674, 9.904], [5.498, 5.743, 6.012], [0.248, 4.255, 9.867], [1.29, 6.825, 5.424], [4.812, 10.078, 5.944], [5.259, 9.359, 10.13], [4.425, 4.998, 10.84], [0.453, 6.066, 11.716], [4.224, 2.277, 14.031], [6.309, 0.128, 6.138], [5.06, 5.32, 7.519], [5.539, 8.301, 12.536], [3.975, 6.428, 11.53], [3.532, 4.697, 9.499], [6.863, 2.955, 7.582], [2.055, 2.389, 6.907], [5.102, 1.526, 9.405], [2.974, 8.873, 12.666], [10.346, 6.828, 7.766], [1.585, 2.335, 8.465], [8.13, 5.674, 8.86], [1.016, 0.605, 12.337], [7.444, 1.056, 11.431], [6.157, 1.697, 12.189], [6.619, 6.899, 5.956], [10.379, 1.684, 11.813], [10.384, 1.664, 10.2], [7.009, 7.3, 10.695], [3.594, 10.123, 8.379], [2.75, 7.057, 6.119], [8.543, 5.03, 11.327], [6.009, 4.946, 10.406], [7.362, 9.926, 11.431], [6.418, 1.572, 5.379], [9.166, 7.465, 5.524], [8.843, 1.344, 12.259], [3.431, 10.082, 6.773], [10.021, 4.987, 6.014], [7.791, 7.989, 6.239], [2.642, 0.963, 6.409], [6.151, 4.342, 5.405], [6.517, 0.387, 7.723], [4.058, 7.599, 12.751], [1.049, 8.768, 11.074], [4.3, 0.117, 9.717], [5.285, 2.904, 12.955], [9.66, 3.036, 7.934], [7.396, 5.734, 10.326], [9.029, 7.041, 8.686], [10.364, 6.546, 6.154], [6.956, 3.012, 5.948], [6.589, 1.735, 8.609], [8.534, 3.008, 5.552], [9.867, 3.431, 6.36], [0.001, 3.324, 12.243], [6.314, 8.715, 11.169], [7.341, 9.453, 5.686], [6.073, 7.477, 23.615], [8.466, 9.226, 21.607], [3.266, 0.476, 23.562], [3.272, 5.592, 19.174], [5.744, 2.227, 21.804], [9.882, 0.473, 22.093], [6.073, 0.477, 23.615], [3.216, 9.228, 21.605], [3.066, 9.291, 19.435], [2.0, 0.569, 16.328], [9.582, 7.512, 19.993], [3.151, 2.29, 19.558], [8.454, 5.633, 16.456], [7.217, 9.226, 23.192], [10.034, 4.532, 15.627], [8.776, 2.38, 19.369], [4.631, 7.477, 22.088], [9.873, 5.422, 17.93], [5.596, 0.312, 18.113], [8.148, 7.157, 15.324], [7.644, 6.616, 18.126], [5.744, 5.726, 21.803], [3.215, 2.228, 21.606], [0.824, 0.473, 23.618], [3.215, 5.73, 21.606], [6.898, 9.48, 18.787], [8.514, 3.978, 23.567], [8.723, 5.711, 19.525], [1.969, 5.724, 23.193], [6.073, 3.978, 23.617], [0.494, 9.225, 21.805], [2.345, 3.35, 16.111], [7.218, 5.726, 23.193], [1.968, 2.224, 23.193], [10.248, 2.307, 17.889], [7.218, 2.226, 23.193], [0.823, 3.975, 23.621], [3.264, 3.976, 23.561], [7.391, 4.101, 19.428], [3.843, 7.437, 19.87], [8.465, 2.228, 21.609], [5.888, 3.784, 18.2], [9.524, 9.75, 17.534], [3.265, 7.477, 23.564], [9.881, 7.474, 22.093], [4.632, 3.978, 22.089], [6.381, 3.868, 13.628], [4.326, 2.284, 17.837], [1.993, 3.8, 19.068], [0.886, 4.173, 17.266], [0.493, 5.724, 21.806], [9.802, 3.966, 20.056], [1.913, 0.756, 19.375], [6.922, 4.29, 16.527], [0.493, 2.225, 21.808], [3.539, 1.746, 15.878], [1.437, 8.989, 18.419], [2.028, 5.865, 17.638], [0.825, 7.474, 23.618], [1.97, 9.223, 23.192], [9.881, 3.974, 22.094], [4.223, 9.328, 17.839], [8.514, 7.477, 23.568], [8.514, 0.475, 23.566], [5.336, 0.714, 16.153], [8.747, 9.208, 19.263], [4.633, 0.478, 22.09], [0.678, 0.338, 17.815], [5.743, 9.227, 21.802], [9.528, 0.501, 19.902], [8.465, 5.728, 21.608], [4.765, 5.417, 17.893], [7.693, 6.605, 13.285], [7.456, 1.71, 15.442], [4.471, 0.506, 19.905], [9.185, 9.267, 14.738], [5.55, 5.635, 15.037], [2.242, 4.762, 13.952], [4.504, 3.916, 19.953], [8.59, 3.963, 14.0], [2.038, 7.892, 16.139], [3.941, 6.876, 14.163], [7.045, 1.85, 18.33], [5.648, 7.544, 17.494]]}, "structure_after_r2SCAN": {"cell_angstrom": [10.5, 10.5, 29.0], "elements": "Si Si O O Si O Si O O O O O Si O O O Si O O O O Si O O Si O O O O O Si O O O O O O Si O O Si O O O Si O O O O O O Si O Si O O O Si O Si Si O Si Si Si Si Si O Si O Si O O O O Hf O Hf O O Hf O O Hf Hf Hf O Hf Hf O Hf O O O O O O O O Hf Hf O O O Hf Hf O Hf O O O O O Hf O O Hf Hf O O O Hf O O O O O Hf O O O Hf Hf O O O O Hf Hf Hf O O O O Ag Tl O Tl Ag Tl O Ag Tl O O Ag", "tags": "111011001010100101001111001110011000111011100111001000000111101000000110222122221111121121111222212122212212221121122211112111211122212211212121111111111111", "positions_angstrom": [[10.404, 7.694, 11.453], [10.197, 4.732, 11.298], [9.548, 7.598, 10.073], [8.092, 8.083, 7.847], [0.214, 2.835, 9.125], [9.523, 8.075, 12.697], [3.524, 4.917, 7.872], [3.116, 3.634, 6.928], [3.092, 0.246, 10.802], [4.098, 6.416, 5.38], [4.368, 3.856, 11.898], [0.769, 2.7, 5.951], [2.044, 9.903, 11.726], [2.774, 8.664, 6.35], [2.64, 6.227, 7.513], [7.587, 1.679, 9.901], [5.498, 5.743, 6.012], [0.261, 4.282, 9.853], [1.29, 6.825, 5.424], [4.812, 10.078, 5.944], [5.271, 9.385, 10.128], [4.434, 5.067, 10.821], [0.456, 6.109, 11.694], [4.406, 2.568, 14.101], [6.309, 0.128, 6.138], [5.06, 5.32, 7.519], [5.541, 8.34, 12.549], [3.98, 6.502, 11.491], [3.529, 4.719, 9.497], [6.863, 2.955, 7.582], [2.055, 2.389, 6.907], [5.099, 1.54, 9.391], [2.975, 8.905, 12.656], [10.346, 6.828, 7.766], [1.585, 2.335, 8.465], [8.13, 5.674, 8.86], [1.038, 0.644, 12.332], [7.455, 1.122, 11.454], [6.226, 1.846, 12.22], [6.619, 6.899, 5.956], [10.398, 1.725, 11.815], [10.391, 1.69, 10.203], [7.036, 7.356, 10.708], [3.594, 10.123, 8.379], [2.75, 7.057, 6.119], [8.562, 5.065, 11.311], [6.006, 5.029, 10.362], [7.33, 9.995, 11.486], [6.418, 1.572, 5.379], [9.166, 7.465, 5.524], [8.87, 1.376, 12.256], [3.431, 10.082, 6.773], [10.021, 4.987, 6.014], [7.791, 7.989, 6.239], [2.642, 0.963, 6.409], [6.151, 4.342, 5.405], [6.517, 0.387, 7.723], [4.059, 7.635, 12.74], [1.048, 8.807, 11.06], [4.301, 0.132, 9.712], [5.427, 3.121, 12.955], [9.66, 3.036, 7.934], [7.409, 5.781, 10.338], [9.029, 7.041, 8.686], [10.364, 6.546, 6.154], [6.956, 3.012, 5.948], [6.589, 1.735, 8.609], [8.534, 3.008, 5.552], [9.867, 3.431, 6.36], [0.016, 3.366, 12.229], [6.32, 8.761, 11.187], [7.341, 9.453, 5.686], [6.308, 7.904, 23.642], [8.7, 9.652, 21.634], [3.5, 0.903, 23.589], [3.51, 5.999, 19.199], [5.978, 2.653, 21.831], [10.117, 0.899, 22.12], [6.307, 0.904, 23.642], [3.45, 9.654, 21.632], [3.305, 9.702, 19.464], [2.229, 0.957, 16.355], [9.789, 7.926, 20.002], [3.387, 2.698, 19.594], [8.631, 5.96, 16.456], [7.451, 9.652, 23.219], [10.204, 4.824, 15.651], [9.013, 2.8, 19.424], [4.866, 7.903, 22.115], [10.082, 5.835, 17.916], [5.844, 0.711, 18.174], [8.352, 7.476, 15.324], [7.795, 6.916, 18.126], [5.978, 6.152, 21.83], [3.45, 2.654, 21.633], [1.058, 0.9, 23.645], [3.45, 6.156, 21.633], [7.152, 9.885, 18.834], [8.748, 4.404, 23.594], [8.946, 6.125, 19.529], [2.203, 6.15, 23.22], [6.307, 4.404, 23.644], [0.728, 9.652, 21.832], [2.576, 3.737, 16.195], [7.452, 6.152, 23.22], [2.203, 2.651, 23.22], [10.494, 2.711, 17.938], [7.452, 2.652, 23.22], [1.058, 4.401, 23.648], [3.498, 4.403, 23.588], [7.629, 4.486, 19.479], [4.079, 7.848, 19.882], [8.699, 2.654, 21.636], [6.122, 4.176, 18.25], [9.749, 10.179, 17.559], [3.499, 7.903, 23.591], [10.115, 7.901, 22.12], [4.866, 4.404, 22.116], [6.532, 4.153, 13.498], [4.582, 2.675, 17.887], [2.224, 4.196, 19.109], [1.087, 4.543, 17.335], [0.727, 6.151, 21.833], [10.045, 4.399, 20.07], [2.164, 1.165, 19.388], [7.087, 4.612, 16.518], [0.727, 2.651, 21.835], [3.778, 2.124, 15.954], [1.668, 9.39, 18.454], [2.222, 6.268, 17.711], [1.059, 7.901, 23.645], [2.204, 9.65, 23.219], [10.115, 4.4, 22.121], [4.46, 9.751, 17.877], [8.748, 7.903, 23.595], [8.749, 0.902, 23.593], [5.604, 1.102, 16.213], [8.998, 9.647, 19.309], [4.867, 0.904, 22.117], [0.916, 0.738, 17.842], [5.978, 9.654, 21.829], [9.789, 0.926, 19.94], [8.699, 6.155, 21.635], [4.972, 5.792, 17.897], [7.662, 6.748, 13.371], [7.781, 1.93, 15.6], [4.716, 0.923, 19.946], [9.41, 9.486, 14.631], [5.559, 5.808, 15.166], [2.238, 4.845, 13.908], [4.744, 4.33, 19.981], [8.701, 4.181, 14.089], [2.069, 8.185, 16.208], [3.938, 6.903, 14.148], [7.306, 2.247, 18.366], [5.87, 7.954, 17.485]]}, "run_times": ["melt and quench of 2 cells with the learned potential PET-MAD, 64 runs (156 atoms): 1,989 to 6,281 s each on 4 vCPUs (AMD EPYC, Intel Xeon).", "r²SCAN relaxation, 124 runs (156 atoms): 122 to 889 s each on 16 vCPUs (AMD EPYC, Intel Xeon).", "HSE06 single point, 4 runs (156 atoms): 450 to 810 s each on 16 vCPUs (AMD EPYC, Intel Xeon)."]}